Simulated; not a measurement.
{"material": "amorphous SiO₂/largely crystalline HfO₂ with an oxide layer of 75% Ta and 25% Ce", "family": "dipole layers between amorphous silica and largely crystalline hafnia", "design": {"dopant": "Ce", "codopant": "Ta", "share": 75}, "added_cations_1e14_per_cm2": {"Ce": 1.81, "Ta": 5.44}, "method": "Learned potentials made this structure. NEP89 quenched the two films, and PET-MAD relaxed them, and then, with every mass set to 25 u, melted the middle of the stack at 5000 K, held it at 3200 K for 4.5 ps, cooled it to 1400 K in 9 ps and then to 100 K, and relaxed it. r²SCAN at 500 eV (PAW, Γ point, dipole correction) then relaxed it for up to 12 steps, towards 0.12 eV/Å. Atoms tagged 0 stayed where the potentials put them, and those tagged 2 moved as one body. The undoped stacks' and crystalline oxides' values were calculated beforehand in the DFT code, with the same PAW files. A threshold shift is the vacuum step of a blank, which is the same stack with a layer of HfO₂, less this stack's.", "check_against_measurements": "This method missed its check: for six elements, differences between mean shifts were 0.32 V off, where 0.25 was allowed and predicting no change gives 0.44. That supports a large change's direction, and not its size. The other quantities are unchecked. No measured shift was compared for Ce.", "limits": "There is no silicon channel, gate metal or fixed charge, and the layer was put at the interface by hand. The potentials have no explicit long-range electrostatics. PET-MAD's energies favour large dipoles more than r²SCAN's do, so it probably exaggerates differences between layers. The slab's free faces can set its gap. The melt's height is fixed by an assumed volume for each oxide, which the added thickness mostly repeats.", "note": "This is one small glass. Its step scatters from glass to glass by 0.6 to 1.2 V, depending on the layer, so only the mean of many is a prediction. A state's shares are as the DFT code divides it among the atoms, and another division would give other shares.", "zero_of_the_shifts": "The blank only adds HfO₂ to HfO₂, which should shift nothing, yet its vacuum step lies 0.26 ± 0.05 V from that of the stack with no layer, for an unknown cause. So the zero of these shifts is unsure by about that much, and those from the blank were mostly more negative than the measured ones.", "threshold_shift_of_all_cells_V": {"mean": -0.377, "standard_error": 0.063, "cells": 125, "mean_from_the_stack_with_no_layer": -0.113}, "r2SCAN": {"vacuum_step_hafnia_less_silica_eV": -2.104, "slab_gap_eV": 1.556, "highest_filled_state_shares": {"Si": 0.0, "O": 0.7, "Hf": 0.0, "Ta": 0.01, "Ce": 0.29}, "lowest_empty_state_shares": {"Si": 0.0, "O": 0.04, "Hf": 0.0, "Ta": 0.0, "Ce": 0.96}, "threshold_shift_V": 0.561, "largest_force_left_eV_per_angstrom": 0.099, "dopants": {"Ce": {"effective_coordination_number": 3.91, "oxygen_bond_angstrom": 2.069, "share_of_its_oxygens_on_Si": 0.25, "share_of_its_oxygens_on_Hf": 0.25}, "Ta": {"effective_coordination_number": 4.43, "oxygen_bond_angstrom": 1.908, "share_of_its_oxygens_on_Si": 0.09, "share_of_its_oxygens_on_Hf": 0.41}}, "Si_O_Si_bridges": 46, "oxygens_on_one_Si": 4, "O_O_bonds": 0}, "structure_from_the_learned_potentials": {"cell_angstrom": [10.5, 10.5, 30.0], "elements": "Si O Si Si Si O O O O Si O O Si O O O O O Si O O Si O O Si Si O Si O Si O O O O Si O O Si O Si O O O Si Si O Si Si Si O Si O O O Si O O O O O O O O Si O O O O O Si O O Hf O Hf O O O O O O Hf O O O Hf Hf O Hf O O Hf Hf Hf O O Hf O Hf O O Hf Hf Hf O Hf O O O Hf O O Hf Hf Hf O O O O O O Hf O O Hf O O O O O O O O O O Hf O O Hf Hf O O O O O Ta O O Ta O Ta O Ce O O O O Ce O O O O O O O Ta O O Ta Ta O", "tags": "000010011100010000011100110110011101101110000110110000111001101111001000221212122212212122222111211121122122221122122121122111222221111112111111111111111111111111111111111", "positions_angstrom": [[8.664, 9.329, 6.365], [10.185, 8.838, 6.304], [7.684, 6.596, 6.218], [7.259, 2.282, 8.644], [7.912, 8.834, 11.775], [2.057, 10.131, 6.286], [5.978, 1.662, 7.851], [2.726, 5.406, 11.28], [3.288, 10.372, 18.846], [2.897, 2.374, 9.23], [9.453, 3.037, 5.372], [3.985, 9.291, 7.762], [4.941, 5.082, 6.392], [10.119, 10.477, 9.539], [10.035, 4.465, 7.621], [1.264, 8.725, 8.35], [8.048, 9.364, 7.885], [1.68, 3.224, 8.418], [7.469, 8.053, 8.685], [6.999, 3.701, 12.022], [3.611, 7.336, 9.676], [1.737, 10.345, 13.285], [6.226, 5.941, 5.875], [8.746, 0.332, 5.755], [5.331, 4.417, 9.318], [3.964, 6.372, 10.939], [8.416, 2.32, 7.529], [9.054, 0.781, 10.467], [4.167, 3.318, 9.394], [5.539, 1.998, 6.305], [4.389, 0.881, 6.034], [0.531, 6.298, 12.442], [0.086, 8.112, 10.654], [7.682, 1.233, 9.766], [3.386, 0.126, 7.076], [2.989, 1.598, 10.691], [0.47, 5.044, 10.036], [2.026, 5.938, 6.239], [8.562, 10.33, 11.684], [3.308, 0.01, 10.984], [6.797, 3.732, 9.191], [6.88, 1.986, 5.382], [7.811, 8.13, 5.617], [4.512, 8.522, 9.063], [0.859, 4.606, 8.535], [9.729, 2.165, 10.966], [0.133, 2.326, 12.306], [1.22, 8.806, 6.729], [1.156, 5.128, 11.509], [5.238, 5.445, 10.556], [9.922, 4.499, 5.992], [8.8, 5.603, 5.596], [1.813, 5.718, 7.84], [5.887, 7.891, 8.544], [0.054, 7.839, 12.261], [0.99, 3.687, 12.213], [6.502, 8.905, 12.555], [4.932, 5.23, 7.995], [3.539, 5.602, 5.773], [2.0, 9.74, 10.506], [0.981, 0.956, 12.361], [0.9, 5.006, 5.475], [4.554, 9.738, 10.239], [0.703, 9.28, 9.733], [7.784, 8.206, 10.264], [8.976, 7.957, 12.648], [4.967, 3.49, 6.081], [1.839, 7.519, 5.986], [0.972, 8.896, 13.094], [8.409, 1.913, 5.958], [7.998, 6.759, 7.833], [3.024, 1.074, 8.319], [6.263, 5.231, 23.103], [7.375, 3.481, 22.812], [4.691, 10.377, 20.515], [10.096, 10.478, 22.615], [0.383, 3.76, 15.502], [7.706, 1.732, 24.626], [8.743, 8.819, 20.671], [4.897, 1.728, 24.578], [10.095, 3.474, 22.61], [3.599, 10.478, 24.201], [3.372, 5.272, 20.585], [2.127, 10.477, 22.809], [7.376, 10.483, 22.813], [2.125, 8.69, 19.205], [1.011, 1.728, 23.092], [8.704, 0.953, 19.284], [1.013, 8.728, 23.094], [2.455, 8.729, 24.624], [2.454, 1.731, 24.617], [8.851, 3.478, 24.199], [1.013, 5.227, 23.092], [9.825, 2.768, 18.837], [8.609, 8.45, 17.888], [5.086, 6.396, 16.7], [6.264, 8.732, 23.101], [6.302, 6.812, 14.29], [10.04, 7.001, 20.564], [5.968, 1.449, 17.182], [4.847, 10.481, 22.618], [4.583, 6.928, 20.543], [1.881, 5.318, 19.033], [8.85, 10.48, 24.201], [7.708, 5.229, 24.628], [2.159, 1.521, 19.086], [10.149, 1.729, 24.571], [4.897, 5.23, 24.577], [2.125, 6.978, 22.81], [6.261, 1.731, 23.102], [5.943, 6.96, 19.056], [8.948, 2.897, 17.043], [3.6, 6.977, 24.202], [3.597, 3.478, 24.201], [9.98, 10.347, 20.421], [10.094, 6.977, 22.611], [4.897, 8.728, 24.574], [3.495, 8.677, 20.732], [2.454, 5.228, 24.623], [0.466, 9.83, 18.708], [5.984, 1.668, 20.853], [8.853, 6.978, 24.202], [7.707, 8.734, 24.628], [0.614, 1.653, 20.419], [4.355, 3.485, 20.547], [5.888, 5.189, 20.998], [4.846, 6.979, 22.618], [10.149, 5.226, 24.567], [4.846, 3.478, 22.619], [2.126, 3.48, 22.806], [10.149, 8.724, 24.57], [10.144, 6.664, 16.274], [0.84, 8.741, 20.96], [5.979, 8.647, 21.044], [10.068, 9.673, 15.899], [7.255, 8.456, 19.366], [0.759, 5.418, 20.838], [7.375, 6.982, 22.818], [6.81, 1.765, 18.985], [6.993, 5.078, 19.241], [3.474, 1.619, 20.713], [8.078, 3.418, 19.617], [2.717, 3.425, 19.036], [8.318, 4.902, 14.948], [8.31, 6.41, 19.929], [5.148, 8.11, 13.709], [5.451, 9.407, 15.14], [0.776, 1.818, 17.673], [6.549, 5.547, 15.743], [3.567, 7.494, 14.78], [3.27, 6.985, 16.574], [5.576, 3.521, 18.959], [10.348, 1.408, 15.598], [1.986, 8.408, 17.049], [3.28, 10.233, 12.632], [7.652, 5.345, 17.34], [0.035, 4.576, 18.286], [7.353, 2.988, 13.635], [2.289, 5.501, 16.904], [5.812, 4.038, 15.213], [4.317, 7.3, 12.2], [6.202, 10.212, 19.106], [1.646, 0.46, 14.766], [5.551, 1.617, 14.155], [7.973, 0.924, 15.16], [10.329, 8.36, 17.105], [3.276, 7.001, 18.768], [9.661, 2.334, 13.598], [6.193, 0.628, 15.507], [9.668, 4.746, 16.356], [0.636, 7.167, 18.856]]}, "structure_after_r2SCAN": {"cell_angstrom": [10.5, 10.5, 30.0], "elements": "Si O Si Si Si O O O O Si O O Si O O O O O Si O O Si O O Si Si O Si O Si O O O O Si O O Si O Si O O O Si Si O Si Si Si O Si O O O Si O O O O O O O O Si O O O O O Si O O Hf O Hf O O O O O O Hf O O O Hf Hf O Hf O O Hf Hf Hf O O Hf O Hf O O Hf Hf Hf O Hf O O O Hf O O Hf Hf Hf O O O O O O Hf O O Hf O O O O O O O O O O Hf O O Hf Hf O O O O O Ta O O Ta O Ta O Ce O O O O Ce O O O O O O O Ta O O Ta Ta O", "tags": "000010011100010000011100110110011101101110000110110000111001101111001000221212122212212122222111211121122122221122122121122111222221111112111111111111111111111111111111111", "positions_angstrom": [[8.664, 9.329, 6.365], [10.185, 8.838, 6.304], [7.684, 6.596, 6.218], [7.259, 2.282, 8.644], [7.938, 8.688, 11.802], [2.057, 10.131, 6.286], [5.978, 1.662, 7.851], [2.745, 5.32, 11.245], [3.512, 9.906, 19.108], [2.898, 2.38, 9.221], [9.453, 3.037, 5.372], [3.985, 9.291, 7.762], [4.941, 5.082, 6.392], [10.084, 10.404, 9.655], [10.035, 4.465, 7.621], [1.264, 8.725, 8.35], [8.048, 9.364, 7.885], [1.68, 3.224, 8.418], [7.469, 8.053, 8.685], [7.009, 3.437, 12.17], [3.652, 7.351, 9.776], [1.825, 10.224, 13.241], [6.226, 5.941, 5.875], [8.746, 0.332, 5.755], [5.338, 4.41, 9.312], [3.985, 6.318, 10.993], [8.416, 2.32, 7.529], [8.988, 0.71, 10.545], [4.183, 3.305, 9.371], [5.539, 1.998, 6.305], [4.389, 0.881, 6.034], [0.58, 6.185, 12.458], [0.196, 8.015, 10.645], [7.689, 1.222, 9.76], [3.386, 0.126, 7.076], [2.992, 1.613, 10.686], [0.462, 4.972, 10.053], [2.026, 5.938, 6.239], [8.413, 10.253, 11.731], [3.341, 0.025, 10.951], [6.808, 3.73, 9.2], [6.88, 1.986, 5.382], [7.811, 8.13, 5.617], [4.512, 8.522, 9.063], [0.859, 4.606, 8.535], [9.644, 2.059, 11.156], [0.172, 2.212, 12.404], [1.22, 8.806, 6.729], [1.184, 5.02, 11.508], [5.264, 5.415, 10.57], [9.922, 4.499, 5.992], [8.8, 5.603, 5.596], [1.813, 5.718, 7.84], [5.887, 7.891, 8.544], [0.147, 7.729, 12.242], [1.018, 3.575, 12.217], [6.576, 8.551, 12.653], [4.932, 5.23, 7.995], [3.539, 5.602, 5.773], [2.032, 9.751, 10.476], [0.998, 0.834, 12.392], [0.9, 5.006, 5.475], [4.591, 9.761, 10.21], [0.726, 9.246, 9.754], [7.821, 8.134, 10.265], [9.083, 7.89, 12.639], [4.967, 3.49, 6.081], [1.839, 7.519, 5.986], [1.099, 8.762, 13.066], [8.409, 1.913, 5.958], [7.998, 6.759, 7.833], [3.024, 1.074, 8.319], [6.495, 4.75, 23.348], [7.606, 3.0, 23.057], [4.921, 9.91, 20.763], [10.328, 9.997, 22.86], [0.615, 3.436, 15.709], [7.937, 1.251, 24.871], [8.984, 8.354, 20.886], [5.128, 1.247, 24.823], [10.327, 2.993, 22.855], [3.83, 9.997, 24.446], [3.61, 4.81, 20.831], [2.358, 9.996, 23.054], [7.608, 10.002, 23.058], [2.371, 8.218, 19.465], [1.243, 1.247, 23.336], [8.958, 0.499, 19.513], [1.245, 8.247, 23.339], [2.686, 8.248, 24.869], [2.686, 1.25, 24.862], [9.082, 2.997, 24.444], [1.245, 4.746, 23.337], [10.069, 2.306, 18.988], [8.83, 8.053, 18.101], [5.351, 6.042, 16.908], [6.496, 8.251, 23.346], [6.473, 6.309, 14.365], [10.279, 6.531, 20.803], [6.379, 0.943, 17.366], [5.079, 10.0, 22.863], [4.83, 6.457, 20.783], [2.122, 4.862, 19.266], [9.082, 9.999, 24.446], [7.939, 4.748, 24.873], [2.398, 1.073, 19.31], [10.38, 1.248, 24.816], [5.129, 4.749, 24.822], [2.357, 6.497, 23.055], [6.492, 1.25, 23.346], [6.183, 6.488, 19.29], [9.211, 2.472, 17.196], [3.831, 6.496, 24.447], [3.828, 2.997, 24.446], [10.214, 9.89, 20.662], [10.325, 6.496, 22.856], [5.129, 8.247, 24.819], [3.736, 8.203, 20.992], [2.686, 4.747, 24.868], [0.691, 9.356, 18.951], [6.235, 1.187, 21.113], [9.085, 6.498, 24.447], [7.939, 8.254, 24.873], [0.868, 1.177, 20.642], [4.598, 3.023, 20.787], [6.133, 4.706, 21.229], [5.078, 6.498, 22.862], [10.38, 4.745, 24.812], [5.078, 2.997, 22.864], [2.358, 2.999, 23.051], [10.381, 8.242, 24.815], [10.384, 6.286, 16.524], [1.077, 8.279, 21.208], [6.226, 8.164, 21.286], [10.382, 9.32, 16.155], [7.491, 7.99, 19.595], [0.996, 4.947, 21.071], [7.607, 6.501, 23.063], [7.06, 1.286, 19.232], [7.231, 4.61, 19.454], [3.722, 1.157, 20.942], [8.325, 2.951, 19.782], [2.963, 2.973, 19.272], [8.54, 4.528, 15.159], [8.554, 5.929, 20.153], [5.346, 7.664, 13.875], [5.772, 8.944, 15.289], [1.03, 1.358, 17.869], [6.77, 5.14, 15.923], [3.788, 7.066, 15.002], [3.507, 6.558, 16.801], [5.815, 3.025, 19.194], [10.554, 1.119, 15.724], [2.236, 7.974, 17.306], [3.335, 10.234, 12.582], [7.867, 4.906, 17.549], [0.262, 4.137, 18.507], [7.483, 2.651, 13.704], [2.552, 5.06, 17.137], [6.008, 3.639, 15.44], [4.322, 7.112, 12.354], [6.419, 9.745, 19.357], [1.764, 0.245, 14.765], [5.814, 1.2, 14.408], [8.298, 0.481, 15.249], [10.574, 8.007, 17.353], [3.521, 6.543, 19.015], [9.816, 2.193, 13.774], [6.538, 0.162, 15.668], [9.884, 4.399, 16.571], [0.878, 6.708, 19.107]]}, "run_times": ["melt and quench of 2 cells with the learned potential PET-MAD, 64 runs (171 atoms): 2,213 to 5,624 s each on 4 vCPUs (AMD EPYC, Intel Xeon).", "r²SCAN relaxation, 128 runs (171 atoms): 453 to 12,162 s each on 16 vCPUs (AMD EPYC, Intel Xeon).", "HSE06 single point, 4 runs (171 atoms): 829 to 1,451 s each on 16 vCPUs (Intel Xeon)."]}